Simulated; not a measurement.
{"formula": "CsYCoSe3", "space_group": "Cmcm", "property": "band gap", "method": {"name": "HSE06, without phonons or spin–orbit coupling", "program": "dft", "known_error": "In our tests on 44 magnetic insulators of 3d metals, HSE06 missed the measured gap, mostly an edge of absorption, by 0.7 eV on average, and was usually too wide."}, "notes": ["Whether the gap is direct is judged in the zone of the magnetic cell, which is twice as large as the crystal's primitive cell and folds its bands.", "HSE06 can open a false gap in a magnetic chalcogenide, pnictide or intermetallic compound of V, Cr, Fe, Co or Ni that is really a metal, or make a real gap far too wide: in one of our tests three times the measured one.", "The remaining notes are on the crystal's structure and ground state.", "r²SCAN+rVV10 can choose the wrong magnetic order, or give one to a crystal that really has none."], "values": {"band_gap_eV": 2.22, "gap_type": "indirect", "least_direct_gap_eV": 2.35}, "structure": {"cell": {"a": 4.099, "b": 15.787, "c": 10.842}, "sites": [["Cs", "4c", 0, 0.2598, 0.25], ["Y", "4a", 0, 0, 0], ["Co", "4c", 0, 0.5355, 0.25], ["Se", "4c", 0, 0.9468, 0.25], ["Se", "8f", 0, 0.3819, 0.5633]], "relaxed_in": "r²SCAN+rVV10", "starting_structure": "a calculated one from the Alexandria database"}, "ground_state": {"method": "r²SCAN+rVV10", "program": "dft", "energy_above_hull_meV_per_atom": 0, "band_gap_eV": 1.02, "magnetic_order": "antiferromagnetic"}, "run_times": {"this_property": ["HSE06 single point with band energies (24 atoms, 12 k-points, bands at 8 k-points, spin-polarised): 1.8 min on 32 vCPUs (AMD EPYC)."]}}